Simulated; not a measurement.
{"material": "P6₃/m Si₃N₄(0001) on I4/mmm WSi₂(110)", "what": "A dielectric film's permittivity, and the inverse capacitance of its ideal interface, calculated in r²SCAN+rVV10", "check_against_measurements": "The interface capacitance from this method failed its check against measurements, so it is only an ideal, abrupt interface's and shouldn't be taken for a real device's. On six measured capacitors it did worse than guessing, being about 60 m²/F too low for two of amorphous Al₂O₃, for which sapphire stood in, and from 7 too low to 9 too high for the others. The permittivities were far better than guessing, but also missed the bars that were set beforehand: the static one through a few crystals with soft modes, and the electronic one narrowly.", "cell": {"method": "Both lattices are from r²SCAN+rVV10 in VASP, and the electrode is strained to fit the film. This is the pair's smallest fit, whose faces needn't be those that would grow. The learned potential PET-MAD, with D3's dispersion, relaxed 32 placings and chose the endings and how the two lie. r²SCAN+rVV10 in our DFT code then relaxed the stack to 0.01 eV/Å, within any symmetry that it nearly had, and with the electrode's last 3 Å held where that potential left it. The DFT runs have no spin. It wasn't searched for unstable modes, and nothing tests whether the two would react.", "film": {"bulk_lattice_lengths_A": [7.597, 7.597, 2.903], "atoms": 105, "thickness_between_outer_atoms_A": 20.6, "plane_at_the_interface_before_relaxing": "3 Si and 4 N"}, "electrode": {"bulk_lattice_lengths_A": [3.204, 3.204, 7.795], "atoms": 45, "thickness_between_outer_atoms_A": 10.1, "plane_at_the_interface_before_relaxing": "3 W and 6 Si", "strain_in_the_plane": "−2.5% and −3.2%"}, "shortest_distance_across": "1.73 Å, from the electrode's Si to the film's N"}, "definitions": "The permittivity is along the film's normal. For a film of thickness t, 1/C per area is t/(ε ε₀) plus this one interface's inverse capacitance, and a capacitor's other interface adds its own. t counts from where the film would begin if all its atoms had the density of its middle, and each Å by which that plane is moved into the film adds 11.29/ε m²/F. A negative value only means that the film acts thinner than t. The added oxide thickness is the same quantity in Å of SiO₂. The electrode's imperfect screening is included. A small part of that, the Fermi level's rise within its bands, was worked out from its levels outside the program. Here t counts from 0.85 Å above the electrode's highest atom. Our DFT code's own output counts t from the input's dielectric_boundary, midway between the two sides, and lacks that small part, so it prints another value.", "with_relaxed_ions": {"method": "r²SCAN+rVV10, on 4×4 k-points with 0.15 eV of Gaussian smearing. A charged sheet over the film draws in 3×10¹² electrons per cm², and the values come from a straight line through the potential's change in the film. The ions relax in its field, at 0 K, with the film free along its normal and in shear but clamped in its plane. Constant forces cancel those that the first relaxation left.", "program": "Our DFT code (PAW, 500 eV)", "known_error": "The permittivity was a median of 4% from measurements at room temperature, on 39 crystals, but four of the five measured above 30 came out 18 to 110% too high. The inverse capacitance failed its check, and in trials on about 40 stacks a thicker film, a tighter relaxation or an electrode's finer k-mesh moved it by up to 0.8 m²/F, but for one that then fell into another structure.", "errors_from_the_lines_bend_and_any_leak_alone": {"permittivity": 0.02, "inverse_capacitance_m2_per_F": 0.04}, "static_permittivity": 7.77, "inverse_interface_capacitance_m2_per_F": -0.2, "added_oxide_thickness_A": -0.1}, "with_frozen_ions": {"method": "r²SCAN+rVV10, on 4×4 k-points with 0.15 eV of Gaussian smearing. A charged sheet over the film draws in 3×10¹² electrons per cm², and the values come from a straight line through the potential's change in the film. The ions are frozen.", "program": "Our DFT code (PAW, 500 eV)", "known_error": "The permittivity was 5% too high on average, against 36 measured crystals. This inverse capacitance wasn't compared with measurements. A k-mesh twice as fine moved it by up to 0.3 m²/F on ten electrodes. VASP repeated it within 0.5 on five of the six stacks that had a value in both codes.", "errors_from_the_lines_bend_and_any_leak_alone": {"permittivity": 0.01, "inverse_capacitance_m2_per_F": 0.1}, "electronic_permittivity": 4.1, "inverse_interface_capacitance_m2_per_F": -0.2, "added_oxide_thickness_A": -0.1}, "bulk_crystal": {"method": "The dielectric response of the film's bulk crystal in r²SCAN+rVV10, along the film's normal, at 0 K and in a fixed cell", "program": "our DFT code", "known_error": "Against measurements, the electronic value was 5% too high on average (41 crystals). The static one was a median of 5% off (43), but up to 60% too high where a mode is soft, and over three times too high in rutile.", "pressure_at_this_lattice_GPa": 0.1, "static_permittivity": 7.77, "electronic_permittivity": 4.09}, "structure": {"about": "As relaxed above. The first 105 atoms are the film's.", "cell_in_the_plane_A": [[7.597, 0.0], [-3.799, 6.579]], "symbols": "Si Si Si N N N N Si Si Si N N N N Si Si Si N N N N Si Si Si N N N N Si Si Si N N N N Si Si Si N N N N Si Si Si N N N N Si Si Si N N N N Si Si Si N N N N Si Si Si N N N N Si Si Si N N N N Si Si Si N N N N Si Si Si N N N N Si Si Si N N N N Si Si Si N N N N W Si Si W Si Si W Si Si W Si Si W Si Si W Si Si W Si Si W Si Si W Si Si W Si Si W Si Si W Si Si W Si Si W Si Si W Si Si", "positions_A": "0.05 2.72 37.76; -1.45 5.21 37.76; 1.46 5.26 37.76; 0.02 4.39 38.22; 1.42 1.94 38.01; 4.79 4.41 38.01; 5.25 0.26 38.01; 4.00 3.92 36.61; 5.21 1.19 36.61; 2.24 1.50 36.61; 3.82 2.20 36.57; 2.37 4.56 36.51; -1.01 2.27 36.51; -1.30 6.35 36.51; -0.16 2.67 35.04; -1.39 5.42 35.04; 1.61 5.10 35.04; 0.02 4.39 35.09; 1.40 1.93 35.09; 4.79 4.43 35.09; 5.27 0.25 35.09; 4.02 3.92 33.63; 5.20 1.17 33.63; 2.23 1.52 33.63; 3.82 2.20 33.62; 2.43 4.62 33.60; -0.99 2.20 33.60; -1.38 6.37 33.60; -0.18 2.68 32.15; -1.36 5.43 32.15; 1.61 5.08 32.15; 0.02 4.39 32.16; 1.40 1.97 32.17; 4.83 4.41 32.17; 5.23 0.22 32.17; 4.03 3.92 30.71; 5.20 1.16 30.71; 2.23 1.53 30.71; 3.82 2.20 30.71; 2.45 4.62 30.71; -1.00 2.18 30.71; -1.39 6.38 30.71; -0.19 2.68 29.26; -1.36 5.44 29.26; 1.61 5.07 29.25; 0.02 4.40 29.25; 1.39 1.98 29.26; 4.84 4.41 29.26; 5.23 0.21 29.26; 4.03 3.92 27.81; 5.20 1.16 27.80; 2.23 1.53 27.81; 3.82 2.20 27.80; 2.45 4.62 27.80; -1.00 2.18 27.80; -1.39 6.38 27.81; -0.19 2.68 26.35; -1.36 5.44 26.35; 1.61 5.07 26.35; 0.02 4.40 26.35; 1.40 1.98 26.36; 4.84 4.41 26.35; 5.22 0.22 26.35; 4.03 3.92 24.90; 5.20 1.16 24.89; 2.23 1.53 24.90; 3.82 2.20 24.89; 2.45 4.62 24.90; -1.00 2.18 24.90; -1.38 6.38 24.90; -0.19 2.68 23.45; -1.36 5.44 23.45; 1.61 5.08 23.45; 0.02 4.40 23.44; 1.40 1.98 23.46; 4.84 4.41 23.45; 5.22 0.22 23.44; 4.04 3.93 21.99; 5.20 1.16 21.98; 2.23 1.53 22.00; 3.82 2.21 21.96; 2.45 4.63 22.00; -0.99 2.18 22.00; -1.38 6.39 22.01; -0.20 2.69 20.55; -1.35 5.45 20.55; 1.62 5.07 20.54; 0.03 4.40 20.49; 1.39 2.00 20.57; 4.86 4.42 20.55; 5.22 0.21 20.52; 4.09 3.92 19.08; 5.17 1.12 19.03; 2.22 1.60 19.10; 3.83 2.21 18.92; 2.49 4.55 19.14; -1.08 2.20 19.14; -1.33 6.47 19.15; -0.36 2.68 17.66; -1.31 5.65 17.64; 1.76 4.93 17.62; 0.02 4.43 17.60; 1.26 2.06 17.77; 4.95 4.54 17.73; 5.30 0.09 17.65; 2.49 4.32 6.20; 1.21 2.11 6.01; 3.77 6.53 6.00; 0.59 1.03 8.42; 3.13 5.42 8.35; 1.86 3.22 8.35; 2.49 4.32 10.64; 1.23 2.13 10.66; 3.75 6.51 10.69; 0.59 1.02 12.88; 3.12 5.41 13.02; 1.84 3.22 12.95; -1.29 6.48 15.18; 1.49 1.93 16.07; 3.77 6.56 15.18; 6.29 2.13 6.20; 1.21 6.49 6.01; -0.03 4.34 6.00; 0.59 5.42 8.42; -0.67 3.23 8.35; 5.65 1.03 8.35; 6.29 2.13 10.64; 1.23 6.52 10.68; -0.04 4.32 10.67; 0.60 5.43 12.85; -0.66 3.24 13.01; 5.66 1.04 13.02; 2.42 4.34 15.18; 5.08 0.17 15.89; 0.01 4.50 15.68; -1.30 6.51 6.20; 5.01 4.30 6.01; 3.77 2.15 6.00; 4.39 3.22 8.42; 3.13 1.04 8.35; -1.94 5.41 8.35; -1.31 6.51 10.65; 5.03 4.33 10.66; 3.76 2.12 10.70; 4.38 3.22 12.88; 3.12 1.03 13.01; -1.93 5.40 12.97; -1.16 2.25 15.21; 4.78 4.30 16.01; 3.81 2.17 15.17"}, "run_times": ["structure search with the learned potential PET-MAD and D3 (150 atoms): 500 s on 16 vCPUs (AMD EPYC).", "r²SCAN+rVV10 relaxation of the stack in our DFT code (150 atoms): 252 s on 32 vCPUs (AMD EPYC).", "r²SCAN+rVV10 gating of the stack with frozen ions in our DFT code (150 atoms): 535 s on 16 vCPUs (AMD EPYC).", "r²SCAN+rVV10 gating of the stack with relaxed ions in our DFT code (150 atoms): 950 s on 32 vCPUs (AMD EPYC).", "r²SCAN+rVV10 dielectric response of the bulk crystal in our DFT code (14 atoms): 41 s on 16 vCPUs (AMD EPYC)."]}